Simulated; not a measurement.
{"material": "amorphous SiO₂/largely crystalline HfO₂ with an oxide layer of 75% Ge and 25% Sc", "family": "dipole layers between amorphous silica and largely crystalline hafnia", "design": {"dopant": "Ge", "codopant": "Sc", "share": 25}, "added_cations_1e14_per_cm2": {"Ge": 5.44, "Sc": 1.81}, "method": "Learned potentials made this structure. NEP89 quenched the two films, and PET-MAD relaxed them, and then, with every mass set to 25 u, melted the middle of the stack at 5000 K, held it at 3200 K for 4.5 ps, cooled it to 1400 K in 9 ps and then to 100 K, and relaxed it. r²SCAN at 500 eV (PAW, Γ point, dipole correction) then relaxed it for up to 12 steps, towards 0.12 eV/Å. Atoms tagged 0 stayed where the potentials put them, and those tagged 2 moved as one body. The undoped stacks' and crystalline oxides' values were calculated beforehand in the DFT code, with the same PAW files. A threshold shift is the vacuum step of a blank, which is the same stack with a layer of HfO₂, less this stack's.", "check_against_measurements": "This method missed its check: for six elements, differences between mean shifts were 0.32 V off, where 0.25 was allowed and predicting no change gives 0.44. That supports a large change's direction, and not its size. The other quantities are unchecked. No measured shift was compared for Ge. Measured with Sc alone, in other stacks: −0.05 V for a whole film of its oxide, with fixed charge taken out (Adachi et al., ECS Transactions 11(4), 157, 2007).", "limits": "There is no silicon channel, gate metal or fixed charge, and the layer was put at the interface by hand. The potentials have no explicit long-range electrostatics. PET-MAD's energies favour large dipoles more than r²SCAN's do, so it probably exaggerates differences between layers. The slab's free faces can set its gap. The melt's height is fixed by an assumed volume for each oxide, which the added thickness mostly repeats.", "note": "This is one small glass. Its step scatters from glass to glass by 0.6 to 1.2 V, depending on the layer, so only the mean of many is a prediction. A state's shares are as the DFT code divides it among the atoms, and another division would give other shares.", "zero_of_the_shifts": "The blank only adds HfO₂ to HfO₂, which should shift nothing, yet its vacuum step lies 0.26 ± 0.05 V from that of the stack with no layer, for an unknown cause. So the zero of these shifts is unsure by about that much, and those from the blank were mostly more negative than the measured ones. This layer's mean shift is negative from the blank and positive from the stack with no layer, so the calculation doesn't show which way it moves a threshold.", "threshold_shift_of_all_cells_V": {"mean": -0.176, "standard_error": 0.079, "cells": 125, "mean_from_the_stack_with_no_layer": 0.093}, "r2SCAN": {"vacuum_step_hafnia_less_silica_eV": -1.904, "slab_gap_eV": 3.971, "highest_filled_state_shares": {"O": 0.96, "Si": 0.0, "Hf": 0.03, "Ge": 0.01, "Sc": 0.0}, "lowest_empty_state_shares": {"O": 0.47, "Si": 0.0, "Hf": 0.38, "Ge": 0.14, "Sc": 0.01}, "threshold_shift_V": 0.674, "largest_force_left_eV_per_angstrom": 0.34, "dopants": {"Ge": {"effective_coordination_number": 4.41, "oxygen_bond_angstrom": 1.803, "share_of_its_oxygens_on_Si": 0.04, "share_of_its_oxygens_on_Hf": 0.79}, "Sc": {"effective_coordination_number": 4.89, "oxygen_bond_angstrom": 2.083, "share_of_its_oxygens_on_Si": 0.3, "share_of_its_oxygens_on_Hf": 0.6}}, "Si_O_Si_bridges": 46, "oxygens_on_one_Si": 4, "O_O_bonds": 0}, "structure_from_the_learned_potentials": {"cell_angstrom": [10.5, 10.5, 29.0], "elements": "O Si O O Si Si O O O O O Si O Si O Si O O Si O O O O Si Si O Si O Si O Si O O O Si Si O O Si O O O Si O Si O Si Si Si O O O Si Si O O O Si O O O O O O O Si O O O O O O O O O Hf Hf O O O O O O O O Hf O O O O O O O Hf O O O O O O Hf Hf O O O O Hf O Hf Hf O O O Hf Hf O O O O Hf O O O Hf O Hf O O O Hf Hf Hf O Hf O Hf O Hf Hf Hf Hf O O Hf O O O O O O Ge O Sc O Ge O O O Ge Ge O O Sc Ge Ge O O", "tags": "10000011001001100010110110111100101010111001000100110000111000100000101021221112222212211222121221111221111112211112122111212222222222111122111111111111111111111111111", "positions_angstrom": [[8.342, 9.485, 9.628], [5.124, 1.172, 6.224], [5.323, 3.706, 8.562], [8.865, 1.651, 5.927], [7.66, 2.62, 6.446], [10.136, 1.412, 6.897], [8.597, 0.902, 13.035], [3.97, 0.394, 10.407], [8.237, 4.099, 6.193], [4.528, 6.225, 8.568], [0.023, 8.428, 12.177], [8.641, 9.618, 8.054], [7.549, 8.554, 5.202], [3.884, 2.208, 13.338], [3.224, 2.956, 12.059], [0.167, 6.698, 8.588], [8.772, 8.165, 7.352], [3.753, 8.69, 9.029], [2.96, 10.044, 9.451], [9.89, 0.076, 7.775], [9.763, 4.092, 10.18], [5.122, 1.34, 12.671], [0.75, 8.021, 7.792], [9.578, 7.29, 11.525], [1.196, 9.526, 11.936], [2.434, 0.303, 8.088], [7.206, 8.794, 10.575], [8.047, 7.817, 11.551], [2.353, 3.674, 10.94], [3.329, 4.452, 9.957], [5.025, 7.752, 8.612], [9.002, 6.321, 5.383], [6.152, 1.788, 10.278], [10.246, 2.674, 7.925], [9.783, 1.478, 12.119], [6.013, 2.256, 8.759], [0.59, 0.478, 12.496], [3.163, 4.462, 7.164], [10.371, 2.699, 9.574], [1.348, 4.724, 11.664], [6.306, 9.891, 11.34], [3.552, 1.296, 5.844], [1.809, 5.321, 6.862], [2.837, 1.168, 13.954], [9.44, 5.14, 6.412], [1.423, 5.681, 8.415], [2.34, 0.419, 6.478], [10.254, 4.442, 11.714], [8.935, 7.883, 5.743], [7.305, 10.165, 7.329], [1.662, 9.694, 10.388], [10.016, 3.053, 12.547], [4.047, 4.688, 8.556], [1.264, 8.144, 6.242], [5.156, 1.198, 7.862], [0.493, 4.634, 6.142], [6.215, 7.888, 9.683], [5.361, 0.705, 11.207], [9.659, 1.508, 10.473], [9.471, 5.82, 7.889], [0.996, 1.225, 6.072], [10.416, 8.448, 5.339], [9.573, 5.818, 12.238], [2.024, 6.709, 5.996], [6.22, 2.295, 5.734], [6.49, 9.203, 6.281], [7.465, 2.416, 8.05], [5.609, 8.139, 7.136], [10.198, 7.097, 10.044], [2.268, 9.375, 5.955], [1.447, 2.652, 10.026], [5.518, 10.246, 5.546], [4.444, 5.08, 23.748], [0.461, 7.175, 15.568], [6.929, 10.329, 21.98], [8.404, 3.33, 23.367], [9.55, 6.976, 19.704], [2.762, 7.006, 18.617], [2.608, 6.456, 14.124], [1.679, 3.326, 21.981], [4.446, 8.578, 23.745], [6.926, 3.33, 21.985], [9.651, 3.338, 21.78], [4.447, 1.579, 23.745], [3.025, 4.989, 20.014], [5.814, 5.08, 22.275], [4.404, 10.331, 21.788], [0.232, 10.213, 18.23], [3.313, 1.409, 20.037], [1.679, 6.826, 21.984], [2.004, 1.574, 23.795], [9.699, 1.582, 23.733], [7.765, 3.466, 18.718], [0.565, 5.077, 22.267], [7.685, 1.097, 16.456], [7.258, 8.581, 23.796], [2.003, 5.074, 23.797], [2.684, 3.145, 18.342], [8.338, 4.232, 16.233], [5.698, 1.654, 20.07], [1.864, 1.201, 18.643], [0.568, 8.575, 22.264], [4.4, 6.832, 21.789], [5.532, 5.006, 20.202], [5.619, 6.77, 18.161], [0.061, 5.036, 20.01], [6.758, 1.73, 18.038], [8.578, 1.126, 19.368], [8.505, 0.163, 14.9], [0.569, 1.576, 22.264], [7.259, 1.578, 23.795], [0.02, 3.366, 17.783], [7.424, 9.062, 14.442], [6.832, 8.398, 18.234], [4.265, 3.384, 19.701], [2.004, 8.578, 23.795], [0.228, 6.871, 18.129], [6.928, 6.829, 21.985], [1.681, 10.327, 21.978], [1.713, 5.343, 18.505], [6.691, 6.418, 15.769], [2.803, 9.206, 15.511], [9.697, 5.082, 23.741], [9.517, 3.084, 19.555], [9.699, 8.578, 23.736], [8.405, 6.828, 23.368], [4.399, 3.335, 21.79], [9.652, 6.83, 21.779], [7.257, 5.079, 23.798], [3.149, 3.325, 23.374], [8.405, 10.328, 23.365], [5.816, 1.579, 22.273], [9.655, 10.33, 21.779], [3.151, 10.326, 23.371], [0.199, 8.678, 20.235], [6.959, 5.17, 17.387], [3.302, 10.015, 18.581], [4.349, 6.677, 19.696], [3.151, 6.825, 23.374], [5.817, 8.58, 22.273], [4.109, 10.206, 16.764], [7.99, 6.378, 18.649], [2.432, 5.06, 16.592], [10.366, 8.54, 16.848], [4.27, 3.212, 14.546], [10.113, 1.876, 15.341], [5.608, 8.868, 16.466], [8.443, 8.62, 17.015], [2.472, 9.036, 12.802], [2.361, 1.139, 16.652], [9.592, 10.142, 19.746], [4.97, 1.485, 16.831], [3.792, 3.129, 16.437], [5.927, 10.304, 18.474], [4.615, 10.499, 19.86], [0.466, 1.646, 20.102], [5.273, 8.639, 20.124], [0.439, 4.41, 14.966], [9.89, 3.466, 16.055], [3.159, 8.129, 14.135], [4.891, 7.976, 13.911], [8.314, 8.818, 19.665], [1.294, 0.697, 14.959], [6.241, 7.946, 15.053], [1.462, 5.8, 15.287], [10.298, 9.808, 15.253], [5.369, 3.762, 17.771]]}, "structure_after_r2SCAN": {"cell_angstrom": [10.5, 10.5, 29.0], "elements": "O Si O O Si Si O O O O O Si O Si O Si O O Si O O O O Si Si O Si O Si O Si O O O Si Si O O Si O O O Si O Si O Si Si Si O O O Si Si O O O Si O O O O O O O Si O O O O O O O O O Hf Hf O O O O O O O O Hf O O O O O O O Hf O O O O O O Hf Hf O O O O Hf O Hf Hf O O O Hf Hf O O O O Hf O O O Hf O Hf O O O Hf Hf Hf O Hf O Hf O Hf Hf Hf Hf O O Hf O O O O O O Ge O Sc O Ge O O O Ge Ge O O Sc Ge Ge O O", "tags": "10000011001001100010110110111100101010111001000100110000111000100000101021221112222212211222121221111221111112211112122111212222222222111122111111111111111111111111111", "positions_angstrom": [[8.346, 9.491, 9.629], [5.124, 1.172, 6.224], [5.323, 3.706, 8.562], [8.865, 1.651, 5.927], [7.66, 2.62, 6.446], [10.136, 1.412, 6.897], [8.63, 0.754, 12.907], [3.936, 0.384, 10.403], [8.237, 4.099, 6.193], [4.528, 6.225, 8.568], [0.024, 8.462, 12.152], [8.641, 9.618, 8.054], [7.549, 8.554, 5.202], [4.074, 2.415, 13.269], [3.292, 2.916, 11.957], [0.167, 6.698, 8.588], [8.772, 8.165, 7.352], [3.753, 8.69, 9.029], [2.948, 10.034, 9.43], [9.89, 0.076, 7.775], [9.788, 4.096, 10.17], [5.066, 1.238, 12.679], [0.75, 8.021, 7.792], [9.586, 7.296, 11.514], [1.201, 9.54, 11.864], [2.434, 0.303, 8.088], [7.209, 8.782, 10.556], [8.052, 7.793, 11.515], [2.356, 3.663, 10.908], [3.302, 4.488, 9.943], [5.025, 7.752, 8.612], [9.002, 6.321, 5.383], [6.117, 1.791, 10.287], [10.246, 2.674, 7.925], [9.775, 1.452, 12.044], [6.013, 2.256, 8.759], [0.676, 0.541, 12.431], [3.163, 4.462, 7.164], [10.386, 2.705, 9.555], [1.344, 4.644, 11.708], [6.291, 9.876, 11.306], [3.552, 1.296, 5.844], [1.809, 5.321, 6.862], [2.954, 1.822, 14.334], [9.44, 5.14, 6.412], [1.423, 5.681, 8.415], [2.34, 0.419, 6.478], [10.238, 4.426, 11.72], [8.935, 7.883, 5.743], [7.305, 10.165, 7.329], [1.616, 9.684, 10.312], [9.928, 3.018, 12.502], [4.047, 4.688, 8.556], [1.264, 8.144, 6.242], [5.156, 1.198, 7.862], [0.493, 4.634, 6.142], [6.224, 7.875, 9.668], [5.335, 0.672, 11.182], [9.673, 1.488, 10.41], [9.471, 5.82, 7.889], [0.996, 1.225, 6.072], [10.416, 8.448, 5.339], [9.6, 5.828, 12.23], [2.024, 6.709, 5.996], [6.22, 2.295, 5.734], [6.49, 9.203, 6.281], [7.465, 2.416, 8.05], [5.609, 8.139, 7.136], [10.218, 7.101, 10.044], [2.268, 9.375, 5.955], [1.46, 2.639, 10.002], [5.518, 10.246, 5.546], [4.382, 4.984, 23.377], [0.597, 7.207, 15.216], [6.867, 10.232, 21.609], [8.342, 3.233, 22.996], [9.512, 6.881, 19.338], [2.706, 6.865, 18.2], [2.59, 6.329, 13.67], [1.617, 3.23, 21.61], [4.384, 8.482, 23.374], [6.864, 3.234, 21.614], [9.589, 3.241, 21.409], [4.385, 1.482, 23.374], [2.95, 4.84, 19.579], [5.752, 4.984, 21.904], [4.342, 10.235, 21.417], [0.162, 10.132, 17.962], [3.313, 1.332, 19.708], [1.617, 6.729, 21.613], [1.942, 1.478, 23.424], [9.637, 1.485, 23.362], [7.721, 3.39, 18.373], [0.503, 4.98, 21.896], [7.612, 0.969, 16.144], [7.196, 8.484, 23.425], [1.941, 4.977, 23.426], [2.626, 2.947, 17.884], [8.194, 4.119, 15.865], [5.688, 1.513, 19.71], [1.856, 1.033, 18.358], [0.506, 8.479, 21.893], [4.338, 6.735, 21.418], [5.467, 4.907, 19.814], [5.545, 6.693, 17.789], [0.022, 4.967, 19.686], [6.681, 1.648, 17.69], [8.53, 1.064, 19.013], [8.478, -0.094, 14.725], [0.507, 1.479, 21.893], [7.197, 1.482, 23.424], [-0.05, 3.582, 17.449], [7.453, 8.882, 14.034], [6.852, 8.267, 17.767], [4.181, 3.262, 19.301], [1.942, 8.481, 23.424], [0.168, 6.769, 17.754], [6.866, 6.732, 21.614], [1.619, 10.23, 21.608], [1.627, 5.198, 18.089], [6.731, 6.364, 15.487], [3.004, 8.855, 15.294], [9.635, 4.985, 23.37], [9.478, 3.033, 19.201], [9.637, 8.481, 23.365], [8.343, 6.731, 22.997], [4.337, 3.238, 21.419], [9.59, 6.734, 21.408], [7.195, 4.982, 23.427], [3.087, 3.229, 23.003], [8.343, 10.231, 22.994], [5.754, 1.482, 21.902], [9.593, 10.233, 21.408], [3.089, 10.229, 23.0], [0.13, 8.552, 19.876], [6.877, 5.06, 17.078], [3.3, 9.828, 18.385], [4.278, 6.579, 19.312], [3.089, 6.729, 23.003], [5.755, 8.483, 21.902], [4.085, 10.013, 16.533], [7.946, 6.348, 18.236], [2.38, 4.923, 16.164], [10.461, 8.507, 16.541], [4.754, 3.49, 14.258], [10.139, 1.908, 15.186], [5.683, 8.804, 16.049], [8.512, 8.664, 16.569], [2.517, 9.139, 12.711], [2.181, 0.56, 16.44], [9.494, 10.052, 19.383], [4.846, 1.355, 16.529], [3.811, 3.046, 15.955], [5.886, 10.165, 18.091], [4.629, 10.367, 19.53], [0.429, 1.619, 19.73], [5.26, 8.526, 19.793], [0.259, 4.51, 14.592], [9.811, 3.534, 15.734], [3.229, 7.959, 13.824], [4.938, 7.749, 13.489], [8.255, 8.732, 19.255], [1.216, 0.827, 14.701], [6.249, 7.81, 14.66], [1.456, 5.756, 14.89], [10.386, 9.807, 14.981], [5.33, 3.618, 17.43]]}, "run_times": ["melt and quench of 2 cells with the learned potential PET-MAD, 64 runs (167 atoms): 2,068 to 11,118 s each on 4 vCPUs (AMD EPYC, Intel Xeon).", "r²SCAN relaxation, 128 runs (167 atoms): 99 to 1,210 s each on 16 vCPUs (AMD EPYC, Intel Xeon).", "HSE06 single point, 4 runs (167 atoms): 429 to 736 s each on 16 vCPUs (AMD EPYC)."]}